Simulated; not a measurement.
{"formula": "ScAu2", "space_group": "I4/mmm", "property": "relaxed structure and ground state", "method": {"name": "r²SCAN+D3", "program": "dft", "in_general": "The crystal is relaxed with density functional theory in a plane-wave PAW code, using r²SCAN+D3, with spin. That is r²SCAN, a meta-GGA functional, with the D3(BJ) correction for dispersion forces. DFT starts from a learned potential's guess (PET-MAD or PET-OMat) where that lies near the starting structure, and from the starting structure too where the guess goes far. A few collinear magnetic orders are tried wherever a moment survives, and the relaxation keeps the starting symmetry unless such an order lowers it. All this is at 0 K, for perfectly ordered crystals, without zero-point energy, spin–orbit coupling or a Hubbard U. D3 adds an attraction between pairs of atoms, whose strength goes by their elements and their numbers of neighbours. It is used with Becke–Johnson damping and without its three-body term. D4 has one, but its pair terms differ too, since they depend on charges and have other fitted numbers. In the binding between layers, chains or molecules, that difference outweighed the triples in about half of 38 crystals that we compared. For some elements the pairs' strength can change abruptly with the number of neighbours, which put steps of up to 75 meV per atom in the energies of their measured crystals as we scaled the cells. Such steps turned up with Cr, Mn, Fe, Co, Ni, Ge, Mo, Tc, Ru, Pd, In, Sn, W, Re, Tl and Pb, though seldom with some of them."}, "values": {"volume_Å3_per_atom": 17.97, "density_g_per_cm3": 13.52, "formation_energy_eV_per_atom": -0.887, "band_gap_eV": 0.0, "magnetic_order": "none"}, "structure": {"cell": {"a": 3.516, "c": 8.72}, "sites": [["Sc", "2a", 0, 0, 0], ["Au", "4e", 0, 0, 0.3367]], "relaxed_in": "r²SCAN+D3", "starting_structure": "a calculated one from the Materials Project", "before_relaxation": {"space_group": "I4/mmm", "cell": {"a": 3.544, "c": 8.777}, "sites": [["Sc", "2a", 0, 0, 0], ["Au", "4e", 0, 0, 0.3369]]}}, "notes_on_the_results": {"notes": ["Relaxed ScAu₂: space group I4/mmm, 3 atoms in the primitive cell, 17.97 Å³ per atom, 13.52 g/cm³", "Neighbours: Sc has 10 Au (8 at 2.87 and 2 at 2.94 Å) and 4 Sc at 3.52 Å. Au has 5 Au (1 at 2.85 and 4 at 2.91 Å) and 5 Sc (4 at 2.87 and 1 at 2.94 Å).", "Formation energy: −0.887 eV per atom, from hcp Sc (space group P6_3/mmc, ferromagnetic in r²SCAN+D3, unlike the real metal; the moments lower it by about 40 meV per atom) and fcc Au (space group Fm-3m).", "Magnetism: no moments. No lower state came from starting with parallel spins.", "Band gap (r²SCAN+D3): none, so it is a metal. The density of states at the Fermi level, averaged over about 0.1 eV, is 0.33 per eV per atom."]}, "run_times": {"this_calculation": ["r²SCAN+D3 single point, 4 runs (3 atoms): from 3 s (200 k-points, spin-polarised) to 5 s (576 k-points, spin-polarised, light settings) on 4 vCPUs (AMD EPYC), summing to 15 s.", "r²SCAN+D3 relaxation (3 atoms, 864 k-points, 5 steps): 5 s on 4 vCPUs (AMD EPYC).", "r²SCAN+D3 relaxation (3 atoms, 4,000 k-points, 4 steps): 14 s on 16 vCPUs (AMD EPYC).", "r²SCAN+D3 single point with band energies (3 atoms, 864 k-points, bands at 348 k-points): 10 s on 4 vCPUs (AMD EPYC).", "s-dftd3, D3 dispersion energies at several volumes (3 atoms): 2 s on 4 vCPUs (AMD EPYC).", "Together these used 5.9 vCPU-minutes."]}}